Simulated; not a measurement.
{"formula": "Fe3Ni", "space_group": "Fm-3m", "property": "optical response and colour of a metal", "method": {"name": "r²SCAN", "program": "dft", "known_error": "In our tests on 21 metals, its reflectance near 633 nm missed the measured one by 4 percentage points in the median, but by 19 to 28 in copper, TiN and AuAl₂, and in an earlier test by 38 in VN."}, "notes": ["The spectrum is that of independent particles, without local fields or spin–orbit coupling. The free electrons' damping isn't calculated, but taken as 0.1 eV. The transitions between bands are smeared by 0.1 eV, and their lifetimes, which would smooth peaks and dips, are left out.", "A reflectance is a flat surface's at normal incidence, and the colour is that of its mirror reflection in daylight. They and ε are means over polarisations. The film is free-standing and has that mean ε, and the sunlight is AM1.5G. The sphere is far smaller than the wavelength, and a value for a range is a mean over photon energy. The dip is the lowest clear local minimum from 390 to 750 nm, and its place is only rough.", "These are the figures of the magnetic order that is given, and can change much with that order. The plasma energy and colour can be far off if the moments are false.", "The lowest plasmon is taken as the first energy at which ε₁ rises through zero with an ε₂ under 2, or under 5 if that zero is sharp. The strongest peak of energy loss can lie far higher.", "The remaining notes are on the crystal's structure and ground state.", "r²SCAN puts the magnetic metals Cr, Fe and Co too low in energy beside many of their compounds, so one that has been made can seem unstable, most of all where that element is among its competing phases.", "r²SCAN can give a metal moments that are too large, or that the real one lacks, and can choose the wrong order."], "structure": {"cell": {"a": 5.704}, "sites": [["Fe", "4a", 0, 0, 0], ["Fe", "8c", 0.25, 0.25, 0.25], ["Ni", "4b", 0.5, 0.5, 0.5]], "relaxed_in": "r²SCAN", "starting_structure": "a calculated one from the Open Quantum Materials Database"}, "values": {"unscreened_plasma_energy_of_free_electrons_eV": 6.75, "lowest_plasmon_eV": 7.03, "interband_onset_eV": null, "reflectance_percent": {"450 nm": 55, "550 nm": 63, "633 nm": 61, "650 nm": 62}, "permittivity_at_633_nm": {"ε1": -6.2, "ε2": 22}, "dip_in_reflectance": {"wavelength_nm": 420, "reflectance_percent": 50}, "interband_ε2": {"0.5 eV": 7.9, "0.75 eV": 23, "1 eV": 32, "1.25 eV": 35, "1.5 eV": 28, "2 eV": 21, "3 eV": 13, "5 eV": 6.0}, "plasmonic_quality_−ε1/ε2_at_633_nm": 0.29, "colour_CIELAB": {"L*": 83, "a*": -5, "b*": 5, "C*": 7}, "sunlight_absorbed_by_an_opaque_piece_percent": 33, "daylight_through_a_10_nm_film_percent": 19, "absorption_of_a_small_sphere_in_water_um2_per_um3": {"400 to 700 nm": 16, "700 to 1350 nm": 4.2}, "mean_interband_ε2_from_800_to_2500_nm": 28}, "ground_state": {"method": "r²SCAN", "program": "dft", "energy_above_hull_meV_per_atom": 27, "magnetic_order": "ferromagnetic"}, "notes_on_the_results": {"notes": ["With the transitions between bands, the lowest plasmon lies at 7.03 eV, where the mean ε₁ rises through zero and ε₂, with the free electrons' part, is 2.5. With such a loss a zero counts only if its width is under a fifth of its energy, and this one's width is 1.18 eV.", "Up to 8 eV, the mean ε₂ of the transitions between bands has local peaks of 44 at 1.1 eV, 14 at 3.2 eV and 6.6 at 7.6 eV. It is already over 1 at 0.3 eV, the lowest energy that is looked at, so no onset is given. A clear window, in which it stays under 1 just above the plasmon, is looked for only where the plasmon lies under 5 eV.", "The absorption of a small sphere of it in water has no strong, clear peak between 0.5 and 5 eV, but rises to 88 μm² per μm³ by 5 eV. The sphere's plasmon needs ε₁ near −3.5 and a small ε₂."]}, "run_times": {"this_property": ["r²SCAN single point with independent-particle optics (4 atoms, 17×17×17 k-mesh, 36 empty bands, k·p interpolation between the k-points, spin-polarised): 6.7 min on 4 vCPUs (AMD EPYC)."]}}